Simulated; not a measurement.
{"formula": "CoMn3N4", "space_group": "I-42m", "property": "Bader charges", "method": {"name": "r²SCAN, with Bader's analysis of the density", "program": "our DFT code", "known_error": "In our tests on over 100 crystals, our DFT code's and VASP's mean charges of an element differed by 0.01 e in the median, and by about 0.3 e at most, in perchlorates, where our DFT code's match a calculation with all the electrons."}, "notes": ["A Bader charge is not an oxidation state: in a salt it's usually smaller, and in an alloy it also counts how the atoms share the space.", "Our own script averages the atoms' charges, and gives any maximum of the density on a bond between two like atoms of a non-metal or metalloid to those atoms.", "Electrons between the atoms, as in an electride, count as an atom's unless the density has a maximum there.", "The remaining notes are on the crystal's structure and ground state.", "r²SCAN can give a metal moments that are too large, or that the real one lacks, and can choose the wrong order.", "r²SCAN's large moments on Mn made several metals' volumes over 5% too large in our tests.", "r²SCAN puts the magnetic metals Cr, Fe and Co too low in energy beside many of their compounds, so this crystal's energy above the hull may be too high."], "values": {"mean_charges_e": {"Co": 1.1, "Mn": 1.47, "N": -1.38}, "mean_basin_volumes_Å3": {"Co": 9.8, "Mn": 9.4, "N": 12.3}}, "structure": {"cell": {"a": 4.422, "c": 8.905}, "sites": [["Co", "2a", 0, 0, 0], ["Mn", "2b", 0, 0, 0.5], ["Mn", "4d", 0, 0.5, 0.25], ["N", "8i", 0.2526, 0.2526, 0.377]], "relaxed_in": "r²SCAN", "starting_structure": "a calculated one from the Alexandria database"}, "ground_state": {"method": "r²SCAN", "program": "our DFT code", "energy_above_hull_meV_per_atom": 93, "magnetic_order": "ferrimagnetic"}, "run_times": {"this_property": ["Our DFT code, r²SCAN single point with Bader charges (8 atoms, 1,024 k-points, spin-polarised): 81 s on 4 vCPUs (AMD EPYC)."]}}